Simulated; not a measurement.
{"formula": "Ti2Ta4Nb5", "space_group": "P-1", "property": "Bader charges", "method": {"name": "r²SCAN, with Bader's analysis of the density", "program": "our DFT code", "known_error": "In our tests on over 100 crystals, our DFT code's and VASP's mean charges of an element differed by 0.01 e in the median, and by about 0.3 e at most, in perchlorates, where our DFT code's match a calculation with all the electrons."}, "notes": ["Sites are numbered by element in the order of the structure's list, and are given only where an element's atoms differ by 0.05 e or more.", "A Bader charge is not an oxidation state: in a salt it's usually smaller, and in an alloy it also counts how the atoms share the space.", "Our own script averages the atoms' charges, and gives any maximum of the density on a bond between two like atoms of a non-metal or metalloid to those atoms.", "Electrons between the atoms, as in an electride, count as an atom's unless the density has a maximum there.", "The values leave out spin–orbit coupling."], "values": {"mean_charges_e": {"Ti": 0.95, "Ta": -0.38, "Nb": -0.08}, "charges_of_unlike_sites_e": {"Ta1": -0.31, "Ta2": -0.45, "Nb1": -0.21, "Nb2": -0.04, "Nb3": -0.05}, "mean_basin_volumes_Å3": {"Ti": 12.0, "Ta": 20.2, "Nb": 18.3}}, "structure": {"cell": {"a": 2.836, "b": 7.192, "c": 9.775, "alpha": 92.99, "beta": 95.62, "gamma": 97.42}, "sites": [["Ti", "2i", 0.3874, 0.2755, 0.8177], ["Ta", "2i", 0.1142, 0.8188, 0.4521], ["Ta", "2i", 0.1591, 0.6354, 0.9096], ["Nb", "1a", 0, 0, 0], ["Nb", "2i", 0.2821, 0.4543, 0.3642], ["Nb", "2i", 0.4326, 0.0907, 0.2717]], "relaxed_in": "r²SCAN", "starting_structure": "a calculated one from the Alexandria database"}, "ground_state": {"method": "r²SCAN", "program": "our DFT code", "energy_above_hull_meV_per_atom": 24, "magnetic_order": "none"}, "run_times": {"this_property": ["Our DFT code, r²SCAN single point with Bader charges (11 atoms, 510 k-points): 32 s on 16 vCPUs (AMD EPYC)."]}}